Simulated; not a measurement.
{"formula": "CaCu2F8", "space_group": "I422", "property": "orbital make-up of the electronic states", "method": {"name": "r²SCAN, with Löwdin's projections of the states", "program": "our DFT code", "known_error": "In our tests on 61 crystals, our DFT code and VASP agreed within 0.05 eV on a centre and 1 point on a share nine times in ten, but another choice of orbitals often changes a share by 10 to 60% of itself, and typically moves a centre by 0.1 eV, or by 0.3 for an early metal's d and 0.7 for a metal's p."}, "notes": ["Our DFT code projects the states on free atoms' orbitals, made orthogonal by Löwdin's method, and our own script averages over energy, so counts and shares are approximate.", "A shell's centre is the mean energy of the middle 80% of its filled states, over all its element's atoms, and its marks are the means around their 10% and 90% points. Its count includes its share of the bonds, so a formally empty shell has one too.", "What a shell has below the lowest energy that is counted, as in the 2s bands of N, O and F, is left out, so its count can be short.", "Energies are from the valence-band top, and states are counted down to −12 eV. A shell may have gaps between its marks, so its centre is a mean and needn't be a level. Weight in a distant band can pull a mark far out, and the centre too.", "The shares of the highest filled and the lowest empty state are means over any states that are degenerate with them. Those within 0.3 eV can differ, since a flatter band nearby can outweigh that state.", "The rest of the states lies in shells that aren't named, such as most elements' outer s, or in no orbital, as between the atoms. Most metals' empty p shells aren't projected on, so their neighbours' counts and shares take in part of that weight.", "The empty d shell of Ca is projected on for the shares, and not for the counts.", "The d shell of Ca is wide enough to take in part of the neighbours' states, so its weight in the filled states can be too high.", "The remaining notes are on the crystal's structure and ground state.", "In our tests on oxides and fluorides of Cu or Ag that is beyond divalent, the gap in r²SCAN was typically 45 to 65% narrower than HSE06's, which may itself be too wide."], "values": {"filled_shells": {"Cu 3d": {"electrons_per_atom": 8.8, "centre_eV": -2.08, "lower_mark_eV": -4.7, "upper_mark_eV": -0.2}, "F 2p": {"electrons_per_atom": 5.6, "centre_eV": -2.09, "lower_mark_eV": -4.4, "upper_mark_eV": -0.4}}, "shares_within_0.3_eV_of_the_valence_band_top_percent": {"F 2p": 51, "Cu 3d": 47, "the rest": 2}, "shares_within_0.3_eV_of_the_conduction_band_bottom_percent": {"F 2p": 49, "Cu 3d": 47, "Ca 3d": 1, "the rest": 3}, "shares_of_the_highest_filled_state_percent": {"F 2p": 55, "Cu 3d": 44, "the rest": 2}, "shares_of_the_lowest_empty_state_percent": {"Cu 3d": 48, "F 2p": 46, "Ca 3d": 2, "the rest": 4}}, "structure": {"cell": {"a": 5.328, "c": 10.213}, "sites": [["Ca", "2a", 0, 0, 0], ["Cu", "4d", 0, 0.5, 0.25], ["F", "16k", 0.1607, 0.327, 0.8698]], "relaxed_in": "r²SCAN", "starting_structure": "a calculated one from the Open Quantum Materials Database"}, "ground_state": {"method": "r²SCAN", "program": "our DFT code", "energy_above_hull_meV_per_atom": 75, "magnetic_order": "none"}, "notes_on_the_results": {"notes": ["The remaining notes are on the crystal's structure and ground state.", "The crystal's relaxation began in space group P1 with 11 atoms in the primitive cell, and ended within 0.03 Å of the higher symmetry of space group I422."]}, "run_times": {"this_property": ["Our DFT code, r²SCAN single point with density of states, 2 runs (11 atoms, 6×6×6 k-mesh, 12×12×12 k-mesh for the density of states): 35 to 42 s each on 16 vCPUs (AMD EPYC).", "Of these, the runs added for the analysis of the shells (methods run: r²SCAN) used 11 vCPU-minutes.", "Of these, the runs added for the analysis of the band edges (methods run: r²SCAN) used 9.3 vCPU-minutes.", "A calculation may also rest on runs that weren't added for it."]}}